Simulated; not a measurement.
{"formula": "ZnSb", "space_group": "Pbca", "property": "the band gap in LAK, TASK, mTASK or HLE17, semilocal stand-ins for a hybrid", "method": {"name": "a meta-GGA made for gaps, starting from the crystal as relaxed in r²SCAN", "program": "VASP 6.6.1", "settings": {"functional": "mTASK"}, "run_in": "mTASK", "in_general": "Each meta-GGA is self-consistent on the ground state's structure and magnetic order, without spin–orbit coupling. In our tests against measured gaps, mean errors for s–p semiconductors and wide-gap insulators were: TASK +0.1 and −0.5 eV, mTASK +0.4 and +0.5, LAK −0.2 and −2.4, HLE17 −0.3 and −1.7, and r²SCAN −0.6 and −2.5. All were low for oxides with empty d shells, and TASK averaged −0.7 in oxides and fluorides. VASP gives the levels, and our own scripts find the band edges. Any check in GPAW calls Libxc through a wrapper of our own for LAK and HLE17, and makes some of its PAW files afresh."}, "structure": {"cell": {"a": 6.22, "b": 7.729, "c": 8.138}, "sites": [["Zn", "8c", 0.0366, 0.1041, 0.1269], ["Sb", "8c", 0.1416, 0.5832, 0.8914]], "relaxed_in": "r²SCAN", "starting_structure": "a measured one from the Crystallography Open Database"}, "values": {"band_gap_in_mTASK_in_eV": 0.57, "excess_of_the_least_direct_gap_over_the_band_gap_in_mTASK_in_eV": 0.32}, "notes_on_the_results": {"notes": ["Band gap in mTASK, by VASP, on the structure that r²SCAN gave: 0.57 eV, indirect, from a point near k = (0.43, 0, 0) to a point near k = (0, 0, 0.38). The least direct gap is 0.89 eV, at a point near k = (0.47, 0, 0). Here k is in the reciprocal axes of the conventional cell.", "Band gap in r²SCAN itself, by our DFT code in the ground state: 0.36 eV, indirect, from a point near k = (0.43, 0, 0) to a point near k = (0.27, 0.24, 0.12)."]}, "run_times": {"this_calculation": ["VASP, mTASK ground state and band-edge search (16 atoms, 48 k-points): 19 min on 16 vCPUs (AMD EPYC)."]}}